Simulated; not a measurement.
{"series": "Capture at the (-1/-2) level of interstitials in α-Al₂O₃", "what_changes": "the atom that is put in", "about": "These values are gathered from the members' own records, and the series may have further members that aren't given here. A pair of members is compared in the methods that have both. The methods disagree on it if two put it in opposite orders, each by more than any stated margin, and it's otherwise too close to tell if one is within that margin. Signs are counted likewise. A percentage is null where the mean size is within the margin. Agreement between methods doesn't show that they're right.", "quantities": [{"quantity": "the level above the valence band, in eV", "methods_and_checks": ["DFT, in supercells of 120 to 224 sites, with the screened hybrid HSE06, r²SCAN with 1/ε∞ of exact exchange (DD-r²SCAN), the middle-range hybrid HISS and plain r²SCAN. Each has its own band edges and its own curves, along the line between the two charges' minima. A small v is a vacancy. HSE06's levels passed their lab check, missing 55 measured ones, mostly in Si, Ge and GaN, by 0.13 eV on average (10% of the gap), while HISS's and r²SCAN's failed it. HSE06's differences within a host missed by 0.14 eV, nearly their own mean size, its only three in oxides were about 0.4 eV too shallow, and no gate oxide or silicon nitride was checked."], "members": [{"member": "C_i", "HSE06": 5.43, "DD-r²SCAN": 6.6, "HISS": 6.14, "r²SCAN": 4.7}, {"member": "O_i", "note": "-1 is never the stable charge.", "HSE06": 3.83, "DD-r²SCAN": 4.85, "HISS": 4.32, "r²SCAN": 3.14}, {"member": "Fe_i", "note": "-1 is never the stable charge. Its own record has further notes.", "HSE06": 7.14, "DD-r²SCAN": 8.12, "HISS": 7.91, "r²SCAN": 6.51}, {"member": "Co_i", "note": "Its own record has further notes. It's outside the gap in r²SCAN.", "HSE06": 7.8, "DD-r²SCAN": 8.66, "HISS": 8.51, "r²SCAN": 7.23}, {"member": "Ni_i", "note": "-1 is never the stable charge. Its own record has further notes.", "HSE06": 6.8, "DD-r²SCAN": 7.94, "HISS": 7.51, "r²SCAN": 6.07}, {"member": "Mo_i", "note": "-1 is never the stable charge.", "HSE06": 6.71, "DD-r²SCAN": 7.95, "HISS": 7.52, "r²SCAN": 5.98}, {"member": "Ru_i", "note": "-1 is never the stable charge.", "HSE06": 6.44, "DD-r²SCAN": 7.67, "HISS": 7.28, "r²SCAN": 5.63}, {"member": "Rh_i", "note": "Its own record has further notes. The search for starts, in HSE06 or r²SCAN, met a state well under its own lowest Rh_i(-2), at this charge or another, in which the host had rearranged further or another defect had formed. That state wasn't taken as a start.", "HSE06": 7.64, "r²SCAN": 6.79}, {"member": "W_i", "note": "-1 is never the stable charge.", "HSE06": 6.85, "DD-r²SCAN": 8.08, "HISS": 7.66, "r²SCAN": 6.12}, {"member": "Ir_i", "note": "Its own record has further notes. The search for starts, in HSE06 or r²SCAN, met a state well under its own lowest Ir_i(-2), at this charge or another, in which the host had rearranged further or another defect had formed. That state wasn't taken as a start.", "HSE06": 7.12, "DD-r²SCAN": 8.12, "HISS": 7.8, "r²SCAN": 6.25}], "agreement": {"margin": 0.03, "all methods": {"on_each_member's_sign": {"agree": 10, "disagree": 0}, "on_each_pair's_order": {"agree": 43, "disagree": 0, "too_close_to_tell": 2}}, "r²SCAN against HSE06": {"on_each_member's_sign": {"agree": 10, "disagree": 0}, "on_each_pair's_order": {"agree": 44, "disagree": 0, "too_close_to_tell": 1}, "mean_difference": -0.734, "mean_absolute_difference_as_percent_of_the_mean_size": 11.2, "mean_absolute_difference_in_changes_between_members_as_percent_of_their_mean_size": 8.6}, "DD-r²SCAN against HSE06": {"on_each_member's_sign": {"agree": 9, "disagree": 0}, "on_each_pair's_order": {"agree": 34, "disagree": 0, "too_close_to_tell": 2}, "mean_difference": 1.1, "mean_absolute_difference_as_percent_of_the_mean_size": 17.0, "mean_absolute_difference_in_changes_between_members_as_percent_of_their_mean_size": 12.8}, "HISS against HSE06": {"on_each_member's_sign": {"agree": 9, "disagree": 0}, "on_each_pair's_order": {"agree": 34, "disagree": 0, "too_close_to_tell": 2}, "mean_difference": 0.726, "mean_absolute_difference_as_percent_of_the_mean_size": 11.2, "mean_absolute_difference_in_changes_between_members_as_percent_of_their_mean_size": 9.1}}}, {"quantity": "the mean of the two charges' relaxation energies, in eV", "methods_and_checks": ["DFT, in supercells of 120 to 224 sites, with the screened hybrid HSE06, r²SCAN with 1/ε∞ of exact exchange (DD-r²SCAN), the middle-range hybrid HISS and plain r²SCAN. Each has its own band edges and its own curves, along the line between the two charges' minima. A small v is a vacancy. These missed their lab check: 20 in HSE06, mostly in GaN, were too large by 0.17 eV on average (53% of their mean), as an offset and not a factor, though changes within a host were good to 28%."], "members": [{"member": "C_i", "HSE06": 1.84, "DD-r²SCAN": 2.02, "HISS": 2.02, "r²SCAN": 1.78}, {"member": "O_i", "note": "-1 is never the stable charge.", "HSE06": 2.83, "DD-r²SCAN": 3.14, "HISS": 3.11, "r²SCAN": 2.62}, {"member": "Fe_i", "note": "-1 is never the stable charge. Its own record has further notes. HSE06's, DD-r²SCAN's, HISS's and r²SCAN's rest on an extended curve.", "DD-r²SCAN": 2.16, "HISS": 2.28}, {"member": "Co_i", "note": "Its own record has further notes. HSE06's, DD-r²SCAN's, HISS's and r²SCAN's rest on an extended curve.", "DD-r²SCAN": 3.32, "HISS": 3.2}, {"member": "Ni_i", "note": "-1 is never the stable charge. Its own record has further notes. HSE06's and r²SCAN's rest on an extended curve.", "HSE06": 1.96, "DD-r²SCAN": 2.1, "HISS": 2.17, "r²SCAN": 1.86}, {"member": "Mo_i", "note": "-1 is never the stable charge.", "HSE06": 1.07, "DD-r²SCAN": 1.12, "HISS": 1.12, "r²SCAN": 1.07}, {"member": "Ru_i", "note": "-1 is never the stable charge.", "HSE06": 1.7, "DD-r²SCAN": 1.87, "HISS": 1.87, "r²SCAN": 1.64}, {"member": "Rh_i", "note": "Its own record has further notes. HSE06's and r²SCAN's rest on an extended curve.", "HSE06": 1.69, "r²SCAN": 1.54}, {"member": "W_i", "note": "-1 is never the stable charge.", "HSE06": 1.08, "DD-r²SCAN": 1.12, "HISS": 1.12, "r²SCAN": 1.07}, {"member": "Ir_i", "note": "Its own record has further notes. HSE06's, DD-r²SCAN's, HISS's and r²SCAN's rest on an extended curve.", "DD-r²SCAN": 2.81, "HISS": 2.91}]}, {"quantity": "the classical barrier to capturing an electron, in eV, where the level is in the gap and the curves give one under 2.5", "methods_and_checks": ["DFT, in supercells of 120 to 224 sites, with the screened hybrid HSE06, r²SCAN with 1/ε∞ of exact exchange (DD-r²SCAN), the middle-range hybrid HISS and plain r²SCAN. Each has its own band edges and its own curves, along the line between the two charges' minima. A small v is a vacancy. These missed their lab check: half of 16 in HSE06 were 0.12 to 2.3 eV where the measured activation energy is under 0.09, so a high one doesn't show that the real capture is slow."], "members": [{"member": "C_i", "HSE06": 0.06, "DD-r²SCAN": 0.3, "HISS": 0.2, "r²SCAN": 0.03}, {"member": "O_i", "note": "-1 is never the stable charge."}, {"member": "Fe_i", "note": "-1 is never the stable charge. Its own record has further notes. HSE06's, DD-r²SCAN's and r²SCAN's rest on an extended curve."}, {"member": "Co_i", "note": "Its own record has further notes. HSE06's and DD-r²SCAN's rest on an extended curve."}, {"member": "Ni_i", "note": "-1 is never the stable charge. Its own record has further notes.", "DD-r²SCAN": 0.01, "HISS": 0.05}, {"member": "Mo_i", "note": "-1 is never the stable charge.", "HSE06": 0.03, "r²SCAN": 0.0}, {"member": "Ru_i", "note": "-1 is never the stable charge.", "HSE06": 0.0, "DD-r²SCAN": 0.07, "HISS": 0.01, "r²SCAN": 0.01}, {"member": "Rh_i", "note": "Its own record has further notes. HSE06's and r²SCAN's rest on an extended curve."}, {"member": "W_i", "note": "-1 is never the stable charge.", "HSE06": 0.01, "r²SCAN": 0.0}, {"member": "Ir_i", "note": "Its own record has further notes."}]}]}